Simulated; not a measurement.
{"formula": "C13H10O3S4", "space_group": "P-1", "property": "band gap", "method": {"name": "HSE06, without phonons or spin–orbit coupling, but for the values that name the coupling", "program": "dft", "known_error": ""}, "notes": ["HSE06's band edges were sought on its k-mesh, at points where the ground state's bands lie at or near their edges, and where its own levels pointed to a narrower gap. So a place that symmetry doesn't fix is usually taken from those bands, and is only rough.", "Coordinates of k are in the reciprocal axes of the conventional cell."], "values": {"band_gap_eV": 1.25, "gap_type": "indirect", "valence_top_at": "zone-boundary point k = (0, 0.5, 0)", "conduction_bottom_at": "near k = (0.24, −0.38, 0.24)", "least_direct_gap_eV": 1.3, "least_direct_gap_at": "zone-boundary point k = (0, 0.5, −0.5)", "band_gap_with_spin_orbit_eV": 1.25}, "structure": {"cell": {"a": 6.817, "b": 9.979, "c": 11.282, "alpha": 94.26, "beta": 107.72, "gamma": 104.04}, "sites": [["C", "2i", 0.0096, 0.1735, 0.2588], ["C", "2i", 0.0473, 0.3388, 0.8841], ["C", "2i", 0.0566, 0.8265, 0.8717], ["C", "2i", 0.0694, 0.9806, 0.7595], ["C", "2i", 0.1053, 0.2762, 0.3668], ["C", "2i", 0.1177, 0.7555, 0.0733], ["C", "2i", 0.1475, 0.9809, 0.9021], ["C", "2i", 0.1542, 0.2437, 0.4856], ["C", "2i", 0.2708, 0.5114, 0.5202], ["C", "2i", 0.3387, 0.7343, 0.1198], ["C", "2i", 0.3413, 0.648, 0.5733], ["C", "2i", 0.4124, 0.9156, 0.6096], ["C", "2i", 0.4739, 0.8816, 0.7249], ["H", "2i", -0.0033, 0.6861, 0.218], ["H", "2i", 0.0554, 0.4485, 0.9083], ["H", "2i", 0.1194, 0.1375, 0.5053], ["H", "2i", 0.1243, 0.8649, 0.0966], ["H", "2i", 0.2044, 0.3222, 0.9266], ["H", "2i", 0.3317, 0.6247, 0.0958], ["H", "2i", 0.4039, 0.7621, 0.2224], ["H", "2i", 0.4483, 0.7991, 0.0798], ["H", "2i", 0.4132, 1.0203, 0.5903], ["H", "2i", 0.4631, 0.0466, 0.1871], ["O", "2i", 0.038, 0.7223, 0.9332], ["O", "2i", 0.0719, 0.068, 0.6902], ["O", "2i", 0.2451, 0.0677, 0.9967], ["S", "2i", 0.1682, 0.4563, 0.3563], ["S", "2i", 0.2725, 0.3756, 0.6099], ["S", "2i", 0.3221, 0.782, 0.4816], ["S", "2i", 0.4557, 0.7068, 0.7366]], "relaxed_in": "r²SCAN+rVV10", "starting_structure": "a measured one from the Crystallography Open Database"}, "ground_state": {"method": "r²SCAN+rVV10", "program": "dft", "energy_above_hull_meV_per_atom": 300, "band_gap_eV": 0.71, "magnetic_order": "none"}, "notes_on_the_results": {"notes": ["Spin–orbit coupling doesn't change the gap in r²SCAN on this structure, and so is taken not to change HSE06's.", "The remaining notes are on the crystal's structure and ground state.", "Its volume ends 6% smaller than in the measured structure from which it began. The calculation leaves out thermal and zero-point expansion."]}, "run_times": {"this_property": ["HSE06 single point with band energies (60 atoms, 18 k-points, bands at 7 k-points): 35 s on 32 vCPUs (AMD EPYC).", "r²SCAN single point, 2 runs (60 atoms): 10 s (18 k-points) and 28 s (72 k-points) on 16 vCPUs (AMD EPYC).", "r²SCAN single point with band energies, 3 runs (60 atoms, 40 k-points): from 27 s (bands at 44 k-points) to 53 s (bands at 116 k-points) on 16 vCPUs, summing to 1.9 min.", "r²SCAN+SOC single point with band energies (60 atoms, 24 k-points, with a search for the band edges over many further k-points): 70 s on 16 vCPUs (Intel Xeon).", "Together these used 78 vCPU-minutes.", "Of these, the runs added for a study of the band edges with spin–orbit coupling (methods run: r²SCAN, r²SCAN+SOC) used 59 vCPU-minutes.", "A calculation may also rest on runs that weren't added for it."]}}